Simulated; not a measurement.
{"series": "The ions of RuCp(CO)X, in the gas", "what_changes": "the ligand X", "about": "These values are gathered from the members' own records, and the series may have further members that aren't given here. A pair of members is compared in the methods that have both. The methods disagree on it if two put it in opposite orders, each by more than any stated margin, and it's otherwise too close to tell if one is within that margin. Signs are counted likewise. A percentage is null where the mean size is within the margin. Agreement between methods doesn't show that they're right.", "quantities": [{"quantity": "the vertical ionisation energy, in eV", "methods_and_checks": ["Single points in PySCF, in a triple-zeta basis with diffuse functions (quadruple zeta for CCSD(T)), on ωB97X-D3(BJ) structures, with a shared spin–orbit shift and, unless the value is vertical, zero-point energy. A member may never have been made. The check that follows covers only the members that are marked as within it. On 24 measured vertical ionisation energies of transition metals' compounds (d⁰ and d¹⁰ halides and oxides, metallocenes and two carbonyls), ωB97M-V is off by a mean of 0.22 eV (2.3%), which passes the limit of 5% that was set beforehand, as do its trends."], "members": [{"member": "RuCp(allyl)(CO) (X = allyl, allyl)", "ωB97M-V": 7.71, "PBE0-D3(BJ)": 7.65, "r²SCAN-D4": 7.68, "B2GP-PLYP-D3(BJ)": 7.87}, {"member": "RuCpH(CO) (X = H)", "ωB97M-V": 7.68, "PBE0-D3(BJ)": 7.62, "r²SCAN-D4": 7.61, "B2GP-PLYP-D3(BJ)": 7.77, "CCSD(T)": 7.72}, {"member": "RuCpMe(CO) (X = Me)", "ωB97M-V": 7.63, "PBE0-D3(BJ)": 7.56, "r²SCAN-D4": 7.56, "B2GP-PLYP-D3(BJ)": 7.72}, {"member": "RuCpEt(CO) (X = Et)", "note": "RuCpEt(CO) has 1 further Ru–C contact at a bonding distance (2.25 Å) and 1 further Ru–H contact at a bonding distance (1.74 Å).", "ωB97M-V": 7.54, "PBE0-D3(BJ)": 7.48, "r²SCAN-D4": 7.46, "B2GP-PLYP-D3(BJ)": 7.69}, {"member": "RuCp(SiH3)(CO) (X = SiH3, silyl)", "note": "RuCp(SiH3)(CO) has 1 further Ru–H contact at a bonding distance (1.66 Å).", "ωB97M-V": 7.89, "PBE0-D3(BJ)": 7.87, "r²SCAN-D4": 7.86, "B2GP-PLYP-D3(BJ)": 8.19}, {"member": "RuCpCl(CO) (X = Cl)", "ωB97M-V": 8.15, "PBE0-D3(BJ)": 8.07, "r²SCAN-D4": 8.0, "B2GP-PLYP-D3(BJ)": 8.26}], "agreement": {"margin": 0.05, "all methods": {"on_each_member's_sign": {"agree": 6, "disagree": 0}, "on_each_pair's_order": {"agree": 12, "disagree": 0, "too_close_to_tell": 3}}, "PBE0-D3(BJ) against ωB97M-V": {"on_each_member's_sign": {"agree": 6, "disagree": 0}, "on_each_pair's_order": {"agree": 13, "disagree": 0, "too_close_to_tell": 2}, "mean_difference": -0.0583, "mean_absolute_difference_as_percent_of_the_mean_size": 0.8, "mean_absolute_difference_in_changes_between_members_as_percent_of_their_mean_size": 8.5}, "r²SCAN-D4 against ωB97M-V": {"on_each_member's_sign": {"agree": 6, "disagree": 0}, "on_each_pair's_order": {"agree": 13, "disagree": 0, "too_close_to_tell": 2}, "mean_difference": -0.0717, "mean_absolute_difference_as_percent_of_the_mean_size": 0.9, "mean_absolute_difference_in_changes_between_members_as_percent_of_their_mean_size": 19.4}, "B2GP-PLYP-D3(BJ) against ωB97M-V": {"on_each_member's_sign": {"agree": 6, "disagree": 0}, "on_each_pair's_order": {"agree": 12, "disagree": 0, "too_close_to_tell": 3}, "mean_difference": 0.15, "mean_absolute_difference_as_percent_of_the_mean_size": 1.9, "mean_absolute_difference_in_changes_between_members_as_percent_of_their_mean_size": 33.7}}}, {"quantity": "the adiabatic ionisation energy, in eV", "methods_and_checks": ["Single points in PySCF, in a triple-zeta basis with diffuse functions (quadruple zeta for CCSD(T)), on ωB97X-D3(BJ) structures, with a shared spin–orbit shift and, unless the value is vertical, zero-point energy. A member may never have been made. Each ion has the lowest form that any start reached. Other isomers weren't searched for, and may lie lower. The check that follows covers only the members that are marked as within it. On 23 measured adiabatic ionisation energies of transition metals' compounds (small oxides, carbonyls, Cp compounds and three monofluorides), ωB97M-V is off by a mean of 0.22 eV (2.9%), which passes the limit of 5% that was set beforehand, as do its trends."], "members": [{"member": "RuCp(allyl)(CO) (X = allyl, allyl)", "ωB97M-V": 7.16, "PBE0-D3(BJ)": 7.15, "r²SCAN-D4": 7.14, "B2GP-PLYP-D3(BJ)": 7.28}, {"member": "RuCpH(CO) (X = H)", "ωB97M-V": 7.24, "PBE0-D3(BJ)": 7.23, "r²SCAN-D4": 7.27, "B2GP-PLYP-D3(BJ)": 7.35, "CCSD(T)": 7.33}, {"member": "RuCpMe(CO) (X = Me)", "ωB97M-V": 7.19, "PBE0-D3(BJ)": 7.17, "r²SCAN-D4": 7.19, "B2GP-PLYP-D3(BJ)": 7.29}, {"member": "RuCpEt(CO) (X = Et)", "note": "RuCpEt(CO) has 1 further Ru–C contact at a bonding distance (2.25 Å) and 1 further Ru–H contact at a bonding distance (1.74 Å).", "ωB97M-V": 7.04, "PBE0-D3(BJ)": 7.03, "r²SCAN-D4": 7.03, "B2GP-PLYP-D3(BJ)": 7.17}, {"member": "RuCp(SiH3)(CO) (X = SiH3, silyl)", "note": "RuCp(SiH3)(CO) has 1 further Ru–H contact at a bonding distance (1.66 Å).", "ωB97M-V": 7.19, "PBE0-D3(BJ)": 7.19, "r²SCAN-D4": 7.24, "B2GP-PLYP-D3(BJ)": 7.38}, {"member": "RuCpCl(CO) (X = Cl)", "ωB97M-V": 7.86, "PBE0-D3(BJ)": 7.84, "r²SCAN-D4": 7.83, "B2GP-PLYP-D3(BJ)": 7.99}], "agreement": {"margin": 0.05, "all methods": {"on_each_member's_sign": {"agree": 6, "disagree": 0}, "on_each_pair's_order": {"agree": 10, "disagree": 0, "too_close_to_tell": 5}}, "PBE0-D3(BJ) against ωB97M-V": {"on_each_member's_sign": {"agree": 6, "disagree": 0}, "on_each_pair's_order": {"agree": 10, "disagree": 0, "too_close_to_tell": 5}, "mean_difference": -0.0117, "mean_absolute_difference_as_percent_of_the_mean_size": 0.2, "mean_absolute_difference_in_changes_between_members_as_percent_of_their_mean_size": 3.0}, "r²SCAN-D4 against ωB97M-V": {"on_each_member's_sign": {"agree": 6, "disagree": 0}, "on_each_pair's_order": {"agree": 10, "disagree": 0, "too_close_to_tell": 5}, "mean_difference": 0.00333, "mean_absolute_difference_as_percent_of_the_mean_size": 0.3, "mean_absolute_difference_in_changes_between_members_as_percent_of_their_mean_size": 12.9}, "B2GP-PLYP-D3(BJ) against ωB97M-V": {"on_each_member's_sign": {"agree": 6, "disagree": 0}, "on_each_pair's_order": {"agree": 10, "disagree": 0, "too_close_to_tell": 5}, "mean_difference": 0.13, "mean_absolute_difference_as_percent_of_the_mean_size": 1.8, "mean_absolute_difference_in_changes_between_members_as_percent_of_their_mean_size": 12.0}}}, {"quantity": "the adiabatic electron affinity, in eV", "methods_and_checks": ["Single points in PySCF, in a triple-zeta basis with diffuse functions (quadruple zeta for CCSD(T)), on ωB97X-D3(BJ) structures, with a shared spin–orbit shift and, unless the value is vertical, zero-point energy. A member may never have been made. Each ion has the lowest form that any start reached. Other isomers weren't searched for, and may lie lower. The check that follows covers only the members that are marked as within it. On 36 measured adiabatic electron affinities of transition metals' compounds (mostly oxides and carbonyls, with only two halides), ωB97M-V is off by a mean of 0.20 eV (9.8%), which passes the limit of 12% that was set beforehand, as do its trends."], "members": [{"member": "RuCp(allyl)(CO) (X = allyl, allyl)", "note": "RuCp(allyl)(CO)⁻ has 1 stretched or broken Ru–C bond (3.91 Å). So this value isn't comparable with an intact ion's. In ωB97M-V the anion lies above the neutral and a free electron, so it's at best metastable.", "ωB97M-V": -0.11, "PBE0-D3(BJ)": -0.11, "r²SCAN-D4": 0.0, "B2GP-PLYP-D3(BJ)": -0.22}, {"member": "RuCpH(CO) (X = H)", "ωB97M-V": 1.4, "PBE0-D3(BJ)": 1.46, "r²SCAN-D4": 1.57, "B2GP-PLYP-D3(BJ)": 1.54, "CCSD(T)": 1.52}, {"member": "RuCpMe(CO) (X = Me)", "ωB97M-V": 1.31, "PBE0-D3(BJ)": 1.33, "r²SCAN-D4": 1.41, "B2GP-PLYP-D3(BJ)": 1.39}, {"member": "RuCpEt(CO) (X = Et)", "note": "RuCpEt(CO) has 1 further Ru–C contact at a bonding distance (2.25 Å) and 1 further Ru–H contact at a bonding distance (1.74 Å). RuCpEt(CO)⁻ has 1 stretched or broken Ru–H bond (3.24 Å). So this value isn't comparable with an intact ion's.", "ωB97M-V": 0.69, "PBE0-D3(BJ)": 0.68, "r²SCAN-D4": 0.79, "B2GP-PLYP-D3(BJ)": 0.68}, {"member": "RuCp(SiH3)(CO) (X = SiH3, silyl)", "note": "RuCp(SiH3)(CO) has 1 further Ru–H contact at a bonding distance (1.66 Å). RuCp(SiH3)(CO)⁻ has 1 stretched or broken Ru–H bond (3.33 Å). So this value isn't comparable with an intact ion's.", "ωB97M-V": 1.29, "PBE0-D3(BJ)": 1.33, "r²SCAN-D4": 1.4, "B2GP-PLYP-D3(BJ)": 1.2}, {"member": "RuCpCl(CO) (X = Cl)", "ωB97M-V": 1.76, "PBE0-D3(BJ)": 1.77, "r²SCAN-D4": 1.83, "B2GP-PLYP-D3(BJ)": 1.77}], "agreement": {"margin": 0.05, "all methods": {"on_each_member's_sign": {"agree": 5, "disagree": 0, "too_close_to_tell": 1}, "on_each_pair's_order": {"agree": 14, "disagree": 0, "too_close_to_tell": 1}}, "PBE0-D3(BJ) against ωB97M-V": {"on_each_member's_sign": {"agree": 6, "disagree": 0}, "on_each_pair's_order": {"agree": 14, "disagree": 0, "too_close_to_tell": 1}, "mean_difference": 0.02, "mean_absolute_difference_as_percent_of_the_mean_size": 2.1, "mean_absolute_difference_in_changes_between_members_as_percent_of_their_mean_size": 4.2}, "r²SCAN-D4 against ωB97M-V": {"on_each_member's_sign": {"agree": 5, "disagree": 0, "too_close_to_tell": 1}, "on_each_pair's_order": {"agree": 14, "disagree": 0, "too_close_to_tell": 1}, "mean_difference": 0.11, "mean_absolute_difference_as_percent_of_the_mean_size": 10.1, "mean_absolute_difference_in_changes_between_members_as_percent_of_their_mean_size": 4.7}, "B2GP-PLYP-D3(BJ) against ωB97M-V": {"on_each_member's_sign": {"agree": 6, "disagree": 0}, "on_each_pair's_order": {"agree": 14, "disagree": 0, "too_close_to_tell": 1}, "mean_difference": 0.00333, "mean_absolute_difference_as_percent_of_the_mean_size": 6.7, "mean_absolute_difference_in_changes_between_members_as_percent_of_their_mean_size": 15.5}}}, {"quantity": "the peak of the total cross section for ionisation by electrons, in Å²", "methods_and_checks": ["The binary-encounter-Bethe (BEB) model, on PySCF's Hartree–Fock orbitals with its threshold moved to DFT's ionisation energy, or on G₀W₀'s levels from ωB97X-D3(BJ). Both have core potentials beyond Ne. On 1 measured peak cross section of a transition metal's compound, BEB on Hartree–Fock's levels is off by 0.30 Å² (2.0%), but that is too few to judge."], "members": [{"member": "RuCp(allyl)(CO) (X = allyl, allyl)", "BEB on Hartree–Fock's levels": 26.8, "BEB on G₀W₀'s levels": 30.2}, {"member": "RuCpH(CO) (X = H)", "BEB on Hartree–Fock's levels": 18.8, "BEB on G₀W₀'s levels": 22.1}, {"member": "RuCpMe(CO) (X = Me)", "BEB on Hartree–Fock's levels": 21.7, "BEB on G₀W₀'s levels": 25.4}, {"member": "RuCpEt(CO) (X = Et)", "note": "RuCpEt(CO) has 1 further Ru–C contact at a bonding distance (2.25 Å) and 1 further Ru–H contact at a bonding distance (1.74 Å).", "BEB on Hartree–Fock's levels": 24.3, "BEB on G₀W₀'s levels": 28.5}, {"member": "RuCp(SiH3)(CO) (X = SiH3, silyl)", "note": "RuCp(SiH3)(CO) has 1 further Ru–H contact at a bonding distance (1.66 Å).", "BEB on Hartree–Fock's levels": 22.5, "BEB on G₀W₀'s levels": 26.4}, {"member": "RuCpCl(CO) (X = Cl)", "BEB on Hartree–Fock's levels": 20.7, "BEB on G₀W₀'s levels": 24.5}], "agreement": {"BEB on G₀W₀'s levels against BEB on Hartree–Fock's levels": {"on_each_member's_sign": {"agree": 6, "disagree": 0}, "on_each_pair's_order": {"agree": 15, "disagree": 0}, "mean_difference": 3.72, "mean_absolute_difference_as_percent_of_the_mean_size": 16.5, "mean_absolute_difference_in_changes_between_members_as_percent_of_their_mean_size": 11.8}}}, {"quantity": "the mean static electronic polarisability, in Å³", "methods_and_checks": ["ωB97M-V without its VV10 term, in PySCF, with all electrons in x2c-TZVPPall and diffuse functions. The polarisability is the electronic part alone, from the dipole in small static fields. The check that follows covers only the members that are marked as within it. On 16 measured polarisabilities (of hydrides, halides, three metallocenes and OsO4), ωB97M-V is off by a mean of 0.31 Å³ (3.6%), which passes the limit of 6% that was set beforehand, as do its trends."], "members": [{"member": "RuCp(allyl)(CO) (X = allyl, allyl)", "ωB97M-V": 19.8}, {"member": "RuCpH(CO) (X = H)", "ωB97M-V": 15.3}, {"member": "RuCpMe(CO) (X = Me)", "ωB97M-V": 17.4}, {"member": "RuCpEt(CO) (X = Et)", "note": "RuCpEt(CO) has 1 further Ru–C contact at a bonding distance (2.25 Å) and 1 further Ru–H contact at a bonding distance (1.74 Å).", "ωB97M-V": 18.6}, {"member": "RuCp(SiH3)(CO) (X = SiH3, silyl)", "note": "RuCp(SiH3)(CO) has 1 further Ru–H contact at a bonding distance (1.66 Å).", "ωB97M-V": 19.8}, {"member": "RuCpCl(CO) (X = Cl)", "ωB97M-V": 17.2}]}]}